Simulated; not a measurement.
{"formula": "NbO2", "space_group": "I4_1/a", "property": "quasiparticle band gap", "method": {"name": "G₀W₀ from r²SCAN, without phonons or spin–orbit coupling, but for the values that name the coupling", "program": "dft", "known_error": "In our tests on 47 oxides of early transition metals, G₀W₀ from r²SCAN was nearly always too wide: by 0.3 eV on average against ten band gaps, and by 1.2 against 37 edges of absorption. With Ti, V or Cr that is probably partly because our basis is incomplete."}, "notes": ["For the gap with spin–orbit coupling, each band edge is moved as the coupling moves it in r²SCAN.", "The DFT code gives the quasiparticle levels, and our own scripts extrapolate them in plane waves and k-points and interpolate them onto a denser mesh of k-points.", "Coordinates of k are in the reciprocal axes of the conventional cell.", "The remaining notes are on the crystal's structure and ground state.", "A crystal with this formula and space group has been made, but this one began from another, predicted structure, and needn't have the same arrangement of atoms."], "structure": {"origin_choice": 2, "cell": {"a": 9.688, "c": 5.991}, "sites": [["Nb", "16f", 0.0115, 0.0078, 0.2767], ["O", "16f", 0.1027, 0.4012, 0.0078], ["O", "16f", 0.1094, 0.3851, 0.4868]], "relaxed_in": "r²SCAN", "starting_structure": "a calculated one from the Open Quantum Materials Database"}, "values": {"band_gap_eV": 1.0, "gap_type": "indirect", "valence_top_at": "zone-boundary point k = (0.5, 0, 0.5)", "conduction_bottom_at": "Γ", "least_direct_gap_eV": 1.23, "least_direct_gap_at": "Γ", "numerical_error_eV": 0.06, "quasiparticle_weight_at_valence_top": 0.69, "quasiparticle_weight_at_conduction_bottom": 0.72, "gap_between_the_same_states_in_r²SCAN_eV": 0.51, "gap_between_the_same_states_with_bare_exchange_eV": 6.9, "band_gap_with_spin_orbit_eV": 0.99, "least_direct_gap_with_spin_orbit_eV": 1.23}, "measured": ["Measured on NbO2 (distorted rutile, body-centred tetragonal, I41/a): band gap 0.85 eV (film, optical absorption).", "Measured on NbO2 (distorted rutile, body-centred tetragonal, I41/a): band gap 0.88 eV (film, resistance versus temperature)."], "ground_state": {"method": "r²SCAN", "program": "dft", "energy_above_hull_meV_per_atom": 0, "band_gap_eV": 0.51, "magnetic_order": "none"}, "notes_on_the_results": {"notes": ["On 24 k-points, with the screening and the empty bands cut off at 100 eV, G₀W₀'s gap is an unconverged 0.87 eV. Extrapolating the mesh, from 8 and 24 points, changes that by 0.00 eV. Extrapolating the basis, by runs with harder PAW files and cutoffs of up to 260 eV on a coarser mesh, and by a remainder that is fitted to higher cutoffs in small cells, changes it by +0.13 eV. The numerical error is about ±0.06 eV, mostly from the basis.", "Spin–orbit coupling changes r²SCAN's gap by under 0.02 eV."]}, "run_times": {"this_property": ["G₀W₀@r²SCAN quasiparticle energies with their ground state, 4 runs (24 atoms): from 14 s (3 k-points, 738 bands, 100 eV screening cutoff) to 57 s (3 k-points, 1,453 bands, 165 eV screening cutoff) on 4 vCPUs (AMD EPYC), summing to 2.0 min.", "G₀W₀@r²SCAN quasiparticle energies with their ground state, 2 runs (24 atoms): 17 s (24 k-points, 738 bands, 100 eV screening cutoff) and 42 s (3 k-points, 2,777 bands, 260 eV screening cutoff) on 16 vCPUs (AMD EPYC).", "r²SCAN single point with band energies, 2 runs (24 atoms, 96 k-points): 11 s (bands at 2 k-points) and 15 s (bands at 4 k-points) on 4 vCPUs (AMD EPYC).", "r²SCAN+SOC single point with band energies (24 atoms, 48 k-points, with a search for the band edges over many further k-points): 21 s on 16 vCPUs (AMD EPYC).", "Together these used 31 vCPU-minutes."]}}